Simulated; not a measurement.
{"formula": "C13H14BrNO3S", "space_group": "P-1", "property": "orbital make-up of the electronic states", "method": {"name": "r²SCAN+rVV10, with Löwdin's projections of the states", "program": "our DFT code", "known_error": "In our tests on 61 crystals, our DFT code and VASP agreed within 0.05 eV on a centre and 1 point on a share nine times in ten, but another choice of orbitals often changes a share by 10 to 60% of itself, and typically moves a centre by 0.1 eV, or by 0.3 for an early metal's d and 0.7 for a metal's p."}, "notes": ["Our DFT code projects the states on free atoms' orbitals, made orthogonal by Löwdin's method, and our own script averages over energy, so counts and shares are approximate.", "A shell's centre is the mean energy of the middle 80% of its filled states, over all its element's atoms, and its marks are the means around their 10% and 90% points. Its count includes its share of the bonds, so a formally empty shell has one too.", "What a shell has below the lowest energy that is counted, as in the 2s bands of N, O and F, is left out, so its count can be short.", "Energies are from the valence-band top, and states are counted down to −12 eV. A shell may have gaps between its marks, so its centre is a mean and needn't be a level. Weight in a distant band can pull a mark far out, and the centre too.", "The shares of the highest filled and the lowest empty state are means over any states that are degenerate with them. Those within 0.3 eV can differ, since a flatter band nearby can outweigh that state.", "The rest of the states lies in shells that aren't named, such as most elements' outer s, or in no orbital, as between the atoms.", "These states are calculated without spin–orbit coupling, which would split Br 4p.", "The remaining notes are on the crystal's structure and ground state.", "In a crystal of molecules, the gap in r²SCAN+rVV10 was typically 35 to 45% narrower than by G₀W₀ in our tests."], "structure": {"cell": {"a": 5.662, "b": 7.377, "c": 15.791, "alpha": 94.04, "beta": 96.93, "gamma": 93.98}, "sites": [["C", "2i", 0.0517, 0.2158, 0.278], ["C", "2i", 0.0889, 0.8024, 0.8981], ["C", "2i", 0.1414, 0.2657, 0.1363], ["C", "2i", 0.179, 0.8525, 0.7548], ["C", "2i", 0.167, 0.8062, 0.9923], ["C", "2i", 0.2126, 0.2748, 0.2239], ["C", "2i", 0.2466, 0.8617, 0.8426], ["C", "2i", 0.2652, 0.7928, 0.3009], ["C", "2i", 0.3112, 0.3794, 0.6967], ["C", "2i", 0.3674, 0.7665, 0.2258], ["C", "2i", 0.3761, 0.7351, 0.3763], ["C", "2i", 0.4139, 0.3513, 0.6217], ["C", "2i", 0.4218, 0.3191, 0.7717], ["H", "2i", 0.0307, 0.8548, 0.0297], ["H", "2i", 0.1, 0.8584, 0.3004], ["H", "2i", 0.1551, 0.6457, 0.4611], ["H", "2i", 0.1621, 0.8729, 0.4526], ["H", "2i", 0.1501, 0.4504, 0.6962], ["H", "2i", 0.2672, 0.3127, 0.0942], ["H", "2i", 0.2024, 0.6693, 1.0109], ["H", "2i", 0.3025, 0.899, 0.712], ["H", "2i", 0.3318, 0.893, 1.0111], ["H", "2i", 0.2817, 0.8111, 0.1667], ["H", "2i", 0.3301, 0.3992, 0.5629], ["H", "2i", 0.392, 0.3257, 0.2504], ["H", "2i", 0.3902, 0.7782, 0.5083], ["H", "2i", 0.4258, 0.9161, 0.8684], ["O", "2i", 0.0083, 0.0685, 0.4195], ["O", "2i", 0.0597, 0.3977, 0.4259], ["O", "2i", 0.3966, 0.2182, 0.402], ["N", "2i", 0.2639, 0.7609, 0.4541], ["S", "2i", 0.1369, 0.2261, 0.3899], ["Br", "2i", 0.2838, 0.3593, 0.8746]], "relaxed_in": "r²SCAN+rVV10", "starting_structure": "a measured one from the Crystallography Open Database"}, "values": {"filled_shells": {"C 2p": {"electrons_per_atom": 2.9, "centre_eV": -4.25, "lower_mark_eV": -8.9, "upper_mark_eV": -0.6}, "H 1s": {"electrons_per_atom": 0.6, "centre_eV": -5.53, "lower_mark_eV": -9.3, "upper_mark_eV": -2.8}, "O 2p": {"electrons_per_atom": 4.9, "centre_eV": -2.71, "lower_mark_eV": -6.5, "upper_mark_eV": -0.6}, "N 2p": {"electrons_per_atom": 3.9, "centre_eV": -7.35, "lower_mark_eV": -9.1, "upper_mark_eV": -4.2}, "S 3p": {"electrons_per_atom": 1.4, "centre_eV": -6.14, "lower_mark_eV": -9.1, "upper_mark_eV": -4.0}, "Br 4p": {"electrons_per_atom": 5.0, "centre_eV": -2.02, "lower_mark_eV": -5.2, "upper_mark_eV": -0.4}}, "shares_within_0.3_eV_of_the_valence_band_top_percent": {"C 2p": 66, "Br 4p": 17, "O 2p": 13, "H 1s": 2, "N 2p": 1, "the rest": 1}, "shares_within_0.3_eV_of_the_conduction_band_bottom_percent": {"C 2p": 84, "H 1s": 4, "O 2p": 1, "Br 4p": 1, "S 3p": 1, "the rest": 9}, "shares_of_the_highest_filled_state_percent": {"C 2p": 70, "Br 4p": 16, "O 2p": 9, "H 1s": 3, "N 2p": 1, "the rest": 1}, "shares_of_the_lowest_empty_state_percent": {"C 2p": 87, "H 1s": 3, "O 2p": 1, "S 3p": 1, "Br 4p": 1, "the rest": 8}}, "ground_state": {"method": "r²SCAN+rVV10", "program": "our DFT code", "energy_above_hull_meV_per_atom": 202, "magnetic_order": "none"}, "notes_on_the_results": {"notes": ["The remaining notes are on the crystal's structure and ground state.", "Its volume ends 6% smaller than in the measured structure from which it began. The calculation leaves out thermal and zero-point expansion."]}, "run_times": {"this_property": ["Our DFT code, r²SCAN+rVV10 single point with density of states (66 atoms, 60 k-points, 320-point k-mesh for the density of states): 3.4 min on 16 vCPUs (Intel Xeon)."]}}